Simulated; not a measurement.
{"guest": "Zn", "face": "C54-TiSi₂(111)", "about": "Zn in place of Si, from the face inwards. That bears on whether it gathers at the face of a growing film of TiSi2, or is buried in it. The face was cut from the crystal with a = 4.81, b = 8.27, c = 8.54 Å, with Si outermost.", "method": "Plane-wave PAW DFT in VASP 6.6.1, with its usual datasets at 450 eV. rev-vdW-DF2 made the structures, from the proposals of the learned potential PET-MAD. RPBE, BEEF-vdW and r²SCAN+rVV10 are single points on those, with all lengths scaled to each one's own lattice. The face is an ideal one, in a small cell with no other defect, and energies are electronic unless they say otherwise. The slab is Ti18Si36, 10.6 Å thick with its lowest 15 atoms held, in a cell of 0.68 nm² by 24.4 Å. Its k-mesh is 3×2 shifted for structures and 5×4 shifted for energies, which are extrapolated from a Gaussian smearing of 0.2 eV, and have a dipole correction. The slab's runs have no spin, and each state was tested for a magnet from one start in rev-vdW-DF2. As the clean slab relaxed, an atom moved by 1.07 Å from the ideal cut. Against rev-vdW-DF2's, lengths are +0.7% in RPBE, -0.1% in BEEF-vdW, -0.4% in r²SCAN+rVV10. The guest is counted from solid Zn, and the atom that it replaces from solid Si, which needn't be in equilibrium with this compound.", "search": "One Si atom was replaced in each of 4 of its planes. At each site, PET-MAD relaxed 32 starts up to 1.5 Å off the site, and DFT the lowest one or two that stayed within 2.4 Å of it and left the other atoms on theirs. Any structure in which whole planes of the film had slid was set aside, even if lower, since these values are for the unfaulted film. The guest may be lower between the atoms, on top of the face, or where a neighbour has filled the site, none of which is sought here, and nor is any barrier.", "known_errors": ["Our check against measurements, mostly quoted ones, had only lone atoms in pure metals, with no halogen and only two on a lattice site. It added the interstitials' zero-point energies. For the deepest H's energy against the enthalpy of solution in the bulk, in 14 cases (H), rev-vdW-DF2 was off by a mean 0.11 eV (24% of their mean size), and by 21% in the changes between them, which met our mark. The first figure is 42% in RPBE, 52% in BEEF-vdW and 23% in r²SCAN+rVV10. For the face's state against the deepest, beside the enthalpy of segregation, in 15 cases (C, S, Si and H), rev-vdW-DF2 was off by a mean 0.29 eV (23% of their mean size), and by 56% in the changes between them, which missed our mark. The first figure is 25% in RPBE, 25% in BEEF-vdW and 30% in r²SCAN+rVV10. Those on a lattice site were off by 0.70 eV (50%) and 0.75 eV (79%), against measurements that we had marked beforehand as weak.", "In random samples, the differences between a case's states and tops moved by a mean 0.01 eV (1% of their mean size) and at most 0.10 eV, in 174 cases, with two more k-points each way in rev-vdW-DF2. Lone atoms' formation energies then moved by a mean 0.01 eV (1% of their mean size) and at most 0.14 eV, in 171 cases. The Bader charges' grid wasn't tested.", "Our DFT code, a second code with its own datasets, differed on the energies between states and tops by a mean 0.02 eV (1% of their mean size) and at most 0.14 eV, in 122 cases, and in r²SCAN+rVV10 by a mean 0.02 eV (1% of their mean size) and at most 0.15 eV, in 122 cases. It didn't repeat the formation energies.", "On lattice sites, a larger slab moved those differences in rev-vdW-DF2 by a mean 0.11 eV (13% of their mean size) and at most 0.53 eV, in 18 cases, and the formation energies by a mean 0.09 eV (5% of their mean size) and at most 0.59 eV, in 20 cases.", "Between the atoms, a larger slab moved those differences in rev-vdW-DF2 by a mean 0.08 eV (4% of their mean size) and at most 0.37 eV, in 9 cases, and the formation energies by a mean 0.05 eV (4% of their mean size) and at most 0.20 eV, in 9 cases.", "With three times the starts, on the same potential, 1 of 119 states and 1 of 15 tops were new or over 0.05 eV lower."], "sites": [{"site_under_the_outermost_atoms_Å": 0.0, "the_guest_lies": "in the site", "formation_energy_eV": {"rev-vdW-DF2": 0.42, "RPBE": 0.38, "BEEF-vdW": 0.32, "r²SCAN+rVV10": 0.59, "range": "0.27 eV, 63% of their mean size", "signs": "agree"}, "energy_over_that_at_4.4_Å_eV": {"rev-vdW-DF2": -0.47, "RPBE": -0.5, "BEEF-vdW": -0.63, "r²SCAN+rVV10": -0.26, "range": "0.37 eV, 80% of their mean size", "signs": "agree"}, "in_rev-vdW-DF2": {"move_off_the_site_Å": 0.54, "height_over_the_clean_face's_outermost_atoms_Å": 0.36, "nearest_neighbours_Å": {"Si": [2.61, 2.63], "Ti": [2.72, 2.83, 2.9]}, "bader_charge_e": -0.12, "largest_move_of_a_film_atom_Å": 0.18, "it_and_its_neighbours_Å": "Zn 0.00 0.00 0.36; Si 0.43 0.42 -2.18; Si 0.53 2.38 -0.62; Ti -1.83 1.50 -0.97; Ti 1.95 -1.53 -1.00; Ti -1.17 -1.58 -1.77"}}, {"site_under_the_outermost_atoms_Å": 0.6, "the_guest_lies": "in the site", "formation_energy_eV": {"rev-vdW-DF2": 0.58, "RPBE": 0.55, "BEEF-vdW": 0.54, "r²SCAN+rVV10": 0.65, "range": "0.11 eV, 19% of their mean size", "signs": "agree"}, "energy_over_that_at_4.4_Å_eV": {"rev-vdW-DF2": -0.31, "RPBE": -0.33, "BEEF-vdW": -0.41, "r²SCAN+rVV10": -0.21, "range": "0.20 eV, 63% of their mean size", "signs": "agree"}, "in_rev-vdW-DF2": {"move_off_the_site_Å": 0.24, "height_over_the_clean_face's_outermost_atoms_Å": -0.38, "nearest_neighbours_Å": {"Si": [2.46, 2.88, 2.93], "Ti": [2.59, 2.7, 2.8, 2.89]}, "bader_charge_e": -0.29, "largest_move_of_a_film_atom_Å": 0.14, "it_and_its_neighbours_Å": "Zn 0.00 0.00 -0.38; Si -0.27 -2.41 -0.02; Ti 1.58 1.95 -0.99; Ti -2.38 -1.15 -0.95; Ti -1.54 1.85 -1.80; Si 0.70 0.80 -3.06; Ti 2.24 -1.18 -1.78; Si -0.13 -2.17 -2.35"}}, {"site_under_the_outermost_atoms_Å": 3.1, "the_guest_lies": "in the site", "formation_energy_eV": {"rev-vdW-DF2": 0.78, "RPBE": 0.77, "BEEF-vdW": 0.83, "r²SCAN+rVV10": 0.73, "range": "0.10 eV, 13% of their mean size", "signs": "agree"}, "energy_over_that_at_4.4_Å_eV": {"rev-vdW-DF2": -0.11, "RPBE": -0.11, "BEEF-vdW": -0.12, "r²SCAN+rVV10": -0.13, "range": "0.02 eV, 17% of their mean size", "signs": "agree"}, "in_rev-vdW-DF2": {"move_off_the_site_Å": 0.04, "height_over_the_clean_face's_outermost_atoms_Å": -3.1, "nearest_neighbours_Å": {"Si": [2.56, 2.56, 2.6, 2.72, 2.75, 3.08, 3.09], "Ti": [2.64, 2.64, 2.79, 2.88, 2.89]}, "bader_charge_e": -0.2, "largest_move_of_a_film_atom_Å": 0.12, "it_and_its_neighbours_Å": "Zn 0.00 0.00 -3.10; Si -2.32 -1.01 -3.41; Si 1.61 1.97 -3.39; Si -0.71 -0.81 -0.73; Ti 0.87 1.13 -0.88; Ti -0.13 -2.07 -4.74; Si -1.51 1.87 -4.38; Si 2.19 -1.07 -4.37; Ti 0.75 0.91 -5.62; Ti 1.51 -2.01 -1.68; Ti -2.32 1.02 -1.71; Si 2.99 0.02 -2.36; Si -0.66 2.92 -2.34"}}, {"site_under_the_outermost_atoms_Å": 4.4, "the_guest_lies": "in the site", "formation_energy_eV": {"rev-vdW-DF2": 0.88, "RPBE": 0.88, "BEEF-vdW": 0.95, "r²SCAN+rVV10": 0.86, "range": "0.09 eV, 10% of their mean size", "signs": "agree"}, "in_rev-vdW-DF2": {"move_off_the_site_Å": 0.03, "height_over_the_clean_face's_outermost_atoms_Å": -4.37, "nearest_neighbours_Å": {"Si": [2.45, 2.52, 2.7, 2.72, 2.76], "Ti": [2.6, 2.65, 2.8, 2.82, 2.96]}, "bader_charge_e": -0.23, "largest_move_of_a_film_atom_Å": 0.12, "it_and_its_neighbours_Å": "Zn 0.00 0.00 -4.37; Si 0.85 1.09 -2.35; Si -0.08 -1.95 -5.97; Ti -2.39 -0.96 -4.71; Ti 1.61 2.08 -4.67; Si 1.50 -1.86 -3.11; Si -2.18 1.06 -3.13; Si 0.77 0.98 -6.83; Ti 2.31 -1.00 -5.61; Ti -1.50 2.03 -5.63; Ti -0.74 -0.89 -1.64"}}], "run_times": ["rev-vdW-DF2 single points on a crystal at several volumes in VASP, 3 runs (2 to 6 atoms): 395 to 784 s each on 16 vCPUs (AMD EPYC).", "RPBE single points on a crystal at several volumes in VASP, 3 runs (2 to 6 atoms): 23 to 281 s each on 16 vCPUs (AMD EPYC).", "BEEF-vdW single points on a crystal at several volumes in VASP, 3 runs (2 to 6 atoms): 263 to 917 s each on 16 vCPUs (AMD EPYC, Intel Xeon).", "r²SCAN+rVV10 single points on a crystal at several volumes in VASP, 3 runs (2 to 6 atoms): 166 to 1,004 s each on 16 vCPUs (AMD EPYC).", "a search with the learned potential PET-MAD, 5 runs (54 atoms): 43 to 59 s each on 16 vCPUs (AMD EPYC, Intel Xeon).", "rev-vdW-DF2 relaxation of a slab in VASP, with the learned potential PET-MAD choosing the steps, 6 runs (54 atoms): 446 to 1,089 s each on 16 vCPUs (AMD EPYC, Intel Xeon).", "rev-vdW-DF2 single point on a slab in VASP, with Bader's charges by critic2, 5 runs (54 atoms): 587 to 1,850 s each on 16 vCPUs (AMD EPYC, Intel Xeon).", "RPBE, BEEF-vdW and r²SCAN+rVV10 single points on a slab in VASP, 5 runs (54 atoms): 4,554 to 6,328 s each on 16 vCPUs (AMD EPYC, Intel Xeon).", "rev-vdW-DF2 test for spin in VASP, 5 runs (54 atoms): 800 to 1,102 s each on 16 vCPUs (AMD EPYC, Intel Xeon)."]}